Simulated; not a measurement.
{"formula": "FeAgSb6", "space_group": "C2/m", "property": "electric field gradients and quadrupole couplings", "method": {"name": "r²SCAN+rVV10", "program": "dft", "known_error": "In our tests on 74 crystals, none a known magnet or with a U, 83 quadrupole couplings lay typically 10% from the measured ones, but small ones can be far off, and in four salts with nearly degenerate d orbitals Fe's Mössbauer splittings were mostly 1.6 to 3 times too large."}, "notes": ["The gradients are for atoms at rest. Vzz is the tensor's principal value of largest size. A coupling is the size of eQVzz/h, for the isotope's tabulated quadrupole moment Q (Stone, IAEA, INDC(NDS)-0833, 2021). A site's number counts its element's sites in the structure's order.", "Spin–orbit coupling is left out, which can move the gradients at and beside Sb. In our tests it moved some heavy elements' by next to nothing, and Bi's in Bi₂Se₃ by over half.", "The gradients are those of the magnetic state, whose order, uneven filling of the orbitals or slight distortion can give a site a gradient or an asymmetry that the structure's symmetry forbids. Where it makes a site's atoms differ, the largest is given. An NQR line leaves out the hyperfine field of that order, which would split it.", "The remaining notes are on the crystal's structure and ground state.", "r²SCAN puts the magnetic metals Cr, Fe and Co too low in energy beside many of their compounds, so one that has been made can seem unstable, most of all where that element is among its competing phases.", "r²SCAN+rVV10 can give a metal moments that are too large, or that the real one lacks, and can choose the wrong order."], "caution": "Some of these results are doubtful; see the notes after them.", "structure": {"cell": {"a": 13.175, "b": 9.257, "c": 9.393, "beta": 134.16}, "sites": [["Fe", "4e", 0.25, 0.25, 0], ["Ag", "4f", 0.25, 0.25, 0.5], ["Sb", "4i", 0.1387, 0, 0.2888], ["Sb", "4i", 0.176, 0, 0.0194], ["Sb", "8j", 0.0164, 0.3441, 0.8599], ["Sb", "8j", 0.1527, 0.1591, 0.6702]], "relaxed_in": "r²SCAN+rVV10", "starting_structure": "a calculated one from the Alexandria database"}, "values": {"sites": {"Fe": {"Vzz_1e21_V_per_m2": -1.77, "asymmetry": 0.79}, "Ag": {"Vzz_1e21_V_per_m2": 1.01, "asymmetry": 0.82}, "Sb1": {"Vzz_1e21_V_per_m2": -5.66, "asymmetry": 0.37, "Vzz_axis": "at 60° to its shortest bond (to Ag)", "isotope": "121Sb", "quadrupole_coupling_size_MHz": 74.3, "highest_NQR_line_MHz": 21.7}, "Sb2": {"Vzz_1e21_V_per_m2": -27.4, "asymmetry": 0.52, "Vzz_axis": "along b", "isotope": "121Sb", "quadrupole_coupling_size_MHz": 360, "highest_NQR_line_MHz": 103}, "Sb3": {"Vzz_1e21_V_per_m2": -18.5, "asymmetry": 0.27, "Vzz_axis": "towards a neighbouring Fe", "isotope": "121Sb", "quadrupole_coupling_size_MHz": 243, "highest_NQR_line_MHz": 72.0}, "Sb4": {"Vzz_1e21_V_per_m2": -16.0, "asymmetry": 0.54, "Vzz_axis": "towards a neighbouring Fe", "isotope": "121Sb", "quadrupole_coupling_size_MHz": 209, "highest_NQR_line_MHz": 59.8}}}, "ground_state": {"method": "r²SCAN+rVV10", "program": "dft", "energy_above_hull_meV_per_atom": 95, "magnetic_order": "ferromagnetic"}, "notes_on_the_results": {"notes": ["By Löwdin's projections, Sb2's p orbital along the axis of Vzz holds 1.24 electrons, and the two across it 1.00 each on average; Sb3's p orbital along the axis of Vzz holds 1.20 electrons, and the two across it 1.06 each on average; Sb4's p orbital along the axis of Vzz holds 1.19 electrons, and the two across it 1.06 each on average. These counts move charge from anions to cations, so they compare only between sites with like neighbours, and to about 0.03 electron. In our tests such counts followed large changes of a gradient, but not always those of about 10%.", "At Fe and Ag, a coarser mesh of k-points may change the gradient by up to a quarter, or by 0.04 × 10²¹ V/m² where it is small.", "Where the asymmetry is near 1, Vzz's sign and axis say little."]}, "run_times": {"this_property": ["r²SCAN+rVV10 single point with electric field gradients, 2 runs (16 atoms, spin-polarised): 2.3 min (6×6×6 k-mesh) and 3.5 min (500 k-points) on 16 vCPUs (AMD EPYC).", "r²SCAN+rVV10 single point (16 atoms, 6×6×6 k-mesh, spin-polarised): 2.9 min on 16 vCPUs (AMD EPYC).", "Together these used 2.3 vCPU-hours."]}}